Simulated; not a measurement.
{"formula": "BiSI", "space_group": "Pnma", "property": "relaxed structure and ground state", "method": {"name": "r²SCAN+D4", "program": "dft", "in_general": "The crystal is relaxed with density functional theory in a plane-wave PAW code, using r²SCAN+D4, with spin. That is r²SCAN, a meta-GGA functional, with the D4 correction for dispersion forces. DFT starts from a learned potential's guess (PET-MAD or PET-OMat) where that lies near the starting structure, and from the starting structure too where the guess goes far. A few collinear magnetic orders are tried wherever a moment survives, and the relaxation keeps the starting symmetry unless such an order lowers it. All this is at 0 K, for perfectly ordered crystals, without zero-point energy, spin–orbit coupling or a Hubbard U. D4 adds an attraction between pairs of atoms, whose strength goes by their elements, their numbers of neighbours and their estimated charges, and a term for triples. For many elements the pairs' strength can change abruptly with the number of neighbours, which put steps of up to 40 meV per atom in the energies of their measured crystals as we scaled the cells. Such steps turned up with Be, Na, Mg, K, Ca, Cr, Mn, Fe, Co, Ni, Rb, Sr, Tc, Ru, Pd, In, Sn, Cs, Ba, Eu, Re, Os, Tl and Pb, though seldom with some of them. Smaller ones, of up to about 7 meV per atom, also turned up with some of the other elements, most often Mo and W.", "caveats": ["Spin–orbit coupling, which is left out, may narrow this gap. In our tests on 266 insulators with bismuth, pooled over methods from PBE and r²SCAN to hybrids and G₀W₀, it took 0.45 eV off the gap in the median, and up to 1.7."]}, "values": {"volume_Å3_per_atom": 31.45, "density_g_per_cm3": 6.48, "formation_energy_eV_per_atom": -0.499, "band_gap_eV": 2.12, "least_direct_gap_eV": 2.14, "magnetic_order": "none"}, "structure": {"cell": {"a": 8.653, "b": 4.181, "c": 10.43}, "sites": [["Bi", "4c", 0.126, 0.25, 0.1238], ["S", "4c", 0.3415, 0.25, 0.454], ["I", "4c", 0.5107, 0.25, 0.8277]], "relaxed_in": "r²SCAN+D4", "starting_structure": "a measured one from the Crystallography Open Database", "before_relaxation": {"space_group": "Pnma", "cell": {"a": 8.46, "b": 4.14, "c": 10.15}, "sites": [["Bi", "4c", 0.13, 0.25, 0.127], ["S", "4c", 0.325, 0.25, 0.46], ["I", "4c", 0.48, 0.25, 0.82]]}}, "measured": ["Measured at an unlisted temperature: a = 8.460 Å, b = 4.140 Å and c = 10.150 Å (Dönges, Zeitschrift für anorganische und allgemeine Chemie 263, 112, 1950; COD 1535800). The relaxed volume is 6.1% larger. In the measured cell, the relaxed fractional coordinates put every atom within 0.28 Å of its measured place."], "notes_on_the_results": {"notes": ["Relaxed BiSI: space group Pnma, 12 atoms in the primitive cell, 31.45 Å³ per atom, 6.48 g/cm³", "Neighbours: Bi has 3 S (1 at 2.59 and 2 at 2.75 Å) and 4 I (2 at 3.21 and 2 at 3.81 Å) [1 more S at 3.92 Å]. S has 3 Bi (1 at 2.59 and 2 at 2.75 Å). I has 4 Bi (2 at 3.21 and 2 at 3.81 Å, the nearest two 81° apart). The shortest Bi–Bi distance is 3.97 Å.", "The strongest bonds, judged by their lengths, form chains, and the shortest contact between those is S–I at 3.66 Å.", "DFT ends in this structure both from the starting structure and from a learned potential's guess.", "Formation energy: −0.499 eV per atom, from rhombohedral Bi (space group R-3m), orthorhombic S₈ (space group Fddd) and solid I₂ (space group Cmce).", "Magnetism: no moments survive from a start with parallel spins.", "Band gap (r²SCAN+D4): 2.12 eV, indirect, from a point near k = (0, 0, 0.4) to a point near k = (0.25, 0, 0.43). At their nearest, the two edges' k-points lie 0.18 Å⁻¹ apart. The least direct gap is 2.14 eV, at a point near k = (0.21, 0, 0.39). Spin–orbit coupling, which is left out, may narrow this gap. In our tests on 266 insulators with bismuth, pooled over methods from PBE and r²SCAN to hybrids and G₀W₀, it took 0.45 eV off the gap in the median, and up to 1.7. Here k is in the reciprocal axes of the conventional cell."]}, "run_times": {"this_calculation": ["r²SCAN+D4 single point, 2 runs (12 atoms, 36 k-points, spin-polarised): 22 to 23 s each on 4 vCPUs (AMD EPYC).", "r²SCAN+D4 relaxation, 3 runs (12 atoms): from 16 s (16 k-points, 6 steps) to 27 s (36 k-points, 8 steps) on 4 vCPUs, summing to 60 s.", "r²SCAN+D4 relaxation (12 atoms, 108 k-points, 2 steps): 17 s on 16 vCPUs (Intel Xeon).", "r²SCAN+D4 single point with band energies, 2 runs (12 atoms, 36 k-points): 7 s (bands at 46 k-points) and 20 s (bands at 68 k-points) on 16 vCPUs.", "r²SCAN+D4 single point with band energies, 2 runs (12 atoms, 36 k-points): 17 s (bands at 20 k-points) and 26 s (bands at 37 k-points) on 4 vCPUs (Intel Xeon).", "Together these used 22 vCPU-minutes."]}}